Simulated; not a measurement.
{"title": "On bare MgO(100), one Mg atom takes 2 OCH₃", "sort": "removal by an acid", "process": "A model of a step in thermal atomic layer etching. Materials and reagents are varied systematically, so this pair needn't be a known or workable etch.", "surface": "bare MgO(100). The reacting atom is one of the top Mg atoms, chosen for its low coordination. It starts with 5 O as neighbours.", "notation": "Each energy is that of its equation's right side less the left, so it's negative where energy is released. What isn't in square brackets is a gas.", "series": [{"series": "On oxides, a metal atom takes 2 OCH₃", "what_changes": "the surface", "here": "bare MgO(100)"}, {"series": "On the (100) face of a rock-salt oxide, a metal atom takes 2 OCH₃", "what_changes": "the compound", "here": "MgO"}, {"series": "On bare MgO(100), one Mg atom takes 2 of an anionic ligand", "what_changes": "the ligand", "here": "OCH₃"}, {"series": "On bare MgO(100), one Mg atom takes one OCH₃ after another", "what_changes": "their number", "here": 2}, {"series": "On oxides, a metal atom takes as many OCH₃ as its valence", "what_changes": "the surface", "here": "bare MgO(100)"}], "method": {"slab": "The slab was cut from the bulk crystal, with 3 planes, of which the lowest is held. Its back is bare and relaxed. For this record DFT relaxed all but the 32 held atoms of the slab's 96 (Mg₄₈O₄₈), in a periodic cell of 11.87 by 11.87 Å at 90° (1.41 nm²) that is 25 Å high.", "dft": "Plane-wave PAW DFT in our DFT code, with a cutoff of 570 eV (around which the plane waves fade out), the Γ point alone, Gaussian smearing of 0.02 eV and a dipole correction. Each gas is one molecule in a box, at the same cutoff. Structures were converged on r²SCAN+rVV10's own forces, to 0.03 eV/Å unless a doubt says otherwise, by our optimiser, in which a learned potential only chooses the next point. Each energy is then a single point with a search for lower electronic states, magnetic ones included. The values in HSE06-D3(BJ), rev-vdW-DF2, RPBE and ωB97M-V are such single points on r²SCAN+rVV10's structures, and not those methods' own minima or saddles. RPBE has no dispersion term, so can put a state that dispersion binds, as it does a large adsorbed molecule, far too high.", "search": "Each changed surface was searched with the potential PET-MAD-S 1.6, learned from r²SCAN without spin, with D3(BJ) added, in 432 to 528 relaxations from random starts, short hot dynamics, ligands placed anew, hops of anions and hops of protons. Only forms in which every ligand is whole and bonded to the reacting atom, and no other metal atom has moved by over 1.6 Å, were counted. Those counts include a deeper search, from new starts and with more moves of anions, for the surface with 1 OCH₃ on its Mg atom and 1 H on its O atoms, the surface with 2 OCH₃ on its Mg atom and 2 H on its O atoms and the surface without its Mg atom and with 2 H in its place. The vacancy was also searched without the limit on moves, which gained 0.1 eV at most. Molecules' shapes and spins were searched with the learned potential OrbMol-v2. DFT relaxed the lowest one or few of each, and its own lowest is given. A lower form may exist.", "crystal": "The bulk crystal is MgO in the space group Fm-3m, relaxed in r²SCAN+rVV10, with a 8×8×8 mesh of k-points."}, "known_errors": ["This sort missed our check against whether acetylacetone etches oxide powders continuously, a little or not at all, which tests only an order. Over 9 cases, the energy of an atom's whole removal from one flat face in r²SCAN+rVV10 put 7 of 20 like pairs (35%) in the measured order, where the mark was 75% and chance gives 50%. So these energies alone don't tell which oxides an acid etches. No other acid was tested. Split afterwards, 4 of 6 pairs of one valence were right, but only 3 of the other 14. The likely reason is that these energies lack the entropy of the gas that is used up, and so favour a metal that takes more ligands.", "A search with twice the effort and another seed led DFT to a form of one of the changed surfaces over 0.1 eV lower in 11 of 46 repeated cases (by up to 1.33 eV). Those repeats were made without any deeper search. On halides, slabs with 1.5 to 2.1 times the atoms changed 12 cases' energies by 0.076 eV on average (2.1% of their mean size), and by at most 0.22. VASP, on the same structures and where it found the same total moments, changed 26 cases' energies by 0.035 eV on average (1.3% of their mean size), and by at most 0.18. A finer k-mesh changed 24 cases' energies by 0.007 eV on average (0.2% of their mean size), and by at most 0.08.", "With two or more ligands on the atom, one search alone can miss a far lower form. ", "Molecules and crystals passed our check of the changes between like cases, against measured or tabulated enthalpies, which include the vibrations that these energies lack. r²SCAN+rVV10's mean errors, with their shares of the enthalpies' mean size, were 0.17 eV (5%) for 19 sublimations of halides, 0.10 eV (9%) for 13 gaseous dimers and adducts, 0.31 eV (33%) for 9 gas reactions that each exchange two to four F for Cl (half of it from InF₃ alone) and 0.33 eV (35%) for 4 reactions that form gaseous acetylacetonates. In the first two groups its values mostly lie above the enthalpies. On r²SCAN+rVV10's structures the four shares were 4, 8, 50 and 52% in HSE06-D3(BJ); 11, 10, 39 and 46% in rev-vdW-DF2; 43, 42, 41 and 53% in RPBE; 4, 5, 35 and 24% in ωB97M-V.", "Energies are electronic ones, extrapolated to no smearing, with no zero-point, thermal or entropy terms and no spin–orbit coupling. They hold for this slab and coverage, and the slab's size wasn't varied for this case.", "These are differences between minima. No barrier was calculated, nor any decomposition of the ligands, and each gas is the one written molecule, though some would condense or form larger ones."], "values": [{"quantity": "energy to take up the last ligand from its acid", "definition": "[the surface with 1 OCH₃ on its Mg atom and 1 H on its O atoms] + CH₃OH → [the surface with 2 OCH₃ on its Mg atom and 2 H on its O atoms]", "eV": {"r²SCAN+rVV10": -1.55, "HSE06-D3(BJ)": -1.61, "rev-vdW-DF2": -1.36, "RPBE": -0.74, "ωB97M-V": -1.43}, "agreement": "The 4 methods with dispersion agree on the sign, and span 0.25 eV, or 16% of r²SCAN+rVV10's value. RPBE, without dispersion, has the same sign as r²SCAN+rVV10."}, {"quantity": "energy for the atom to leave with its ligands", "definition": "[the surface with 2 OCH₃ on its Mg atom and 2 H on its O atoms] → [the surface without its Mg atom and with 2 H in its place] + Mg(OCH₃)₂", "eV": {"r²SCAN+rVV10": 3.94, "HSE06-D3(BJ)": 4.28, "rev-vdW-DF2": 3.52, "RPBE": 2.47, "ωB97M-V": 3.79}, "agreement": "The 4 methods with dispersion agree on the sign, and span 0.76 eV, or 19% of r²SCAN+rVV10's value. RPBE, without dispersion, has the same sign as r²SCAN+rVV10."}, {"quantity": "energy of the whole removal from this site", "definition": "[the starting surface] + 2 CH₃OH → [the surface without its Mg atom and with 2 H in its place] + Mg(OCH₃)₂", "eV": {"r²SCAN+rVV10": 2.83, "HSE06-D3(BJ)": 3.11, "rev-vdW-DF2": 2.66, "RPBE": 2.59, "ωB97M-V": 2.84}, "agreement": "The 4 methods with dispersion agree on the sign, and span 0.45 eV, or 16% of r²SCAN+rVV10's value. RPBE, without dispersion, has the same sign as r²SCAN+rVV10."}, {"quantity": "energy of the whole removal from the bulk crystal", "definition": "[one Mg atom's share of the bulk crystal] + 2 CH₃OH → Mg(OCH₃)₂ + H₂O", "eV": {"r²SCAN+rVV10": 3.28, "HSE06-D3(BJ)": 3.47, "rev-vdW-DF2": 2.92, "RPBE": 2.37, "ωB97M-V": 3.22}, "agreement": "The 4 methods with dispersion agree on the sign, and span 0.55 eV, or 17% of r²SCAN+rVV10's value. RPBE, without dispersion, has the same sign as r²SCAN+rVV10."}], "notes": ["In the search for the surface with 1 OCH₃ on its Mg atom and 1 H on its O atoms, the learned potential met a form 1.08 eV below its own lowest, in which a ligand was no longer bonded to the reacting atom, and which DFT didn't calculate. That form was passed over, so the state may be metastable.", "In the search for the surface with 2 OCH₃ on its Mg atom and 2 H on its O atoms, the learned potential met a form 0.53 eV below its own lowest, in which a ligand was no longer bonded to the reacting atom, and which DFT didn't calculate. That form was passed over, so the state may be metastable."], "states": {"about": "All of these are r²SCAN+rVV10's, unless a key names another method. An atom's number is its place in the cell, and a bonded neighbour is any atom within about 1.3 times the sum of the covalent radii. A slab's gap and edges are those of the whole thin slab at its k-points, surface states and underside included, so they aren't the material's own. Where a molecule has no bound empty level, its LUMO is a state of its box. The dipole is the whole cell's, and is positive where its positive end is on top. Numbers differ from state to state. Positions are those of the reacting atom, its ligands and their bonded neighbours, or of the atoms around a vacancy, with the vacuum along +z.", "each": [{"state": "the starting surface", "formula": "Mg₄₈O₄₈", "bonded_neighbours_Å": {"Mg74": "O58 2.08, O90 2.10, O89 2.10, O85 2.10, O86 2.10"}, "bonds_that_tie_it_to_the_surface_Å": {"Mg74": [2.08, 2.1, 2.1, 2.1, 2.1]}, "bader_charges_e": {"Mg74": 1.74}, "gap_eV": {"r²SCAN+rVV10": 4.09, "HSE06-D3(BJ)": 4.89}, "band_edges_from_the_vacuum_eV": {"r²SCAN+rVV10": {"highest_filled": -5.45, "lowest_empty": -1.36}, "HSE06-D3(BJ)": {"highest_filled": -6.1, "lowest_empty": -1.22}}, "dipole_e_Å": 0.0, "positions_Å": "O58 5.91 2.96 8.12; Mg74 5.91 2.96 10.20; O85 4.43 1.48 10.24; O86 4.43 4.44 10.24; O89 7.40 1.48 10.24; O90 7.40 4.44 10.24"}, {"state": "the surface with 1 OCH₃ on its Mg atom and 1 H on its O atoms", "formula": "Mg₄₈CH₄O₄₉", "other_starts_relaxed_by_dft_lie_higher_by_eV": [0.07, 0.13, 0.21], "bonded_neighbours_Å": {"Mg74": "O85 2.14, O86 2.14, O90 2.18, O89 2.18, O97 2.23, O58 2.40", "H102": "O82 0.97"}, "bonds_that_tie_it_to_the_surface_Å": {"Mg74": [2.14, 2.14, 2.18, 2.18, 2.4]}, "ligands'_bonds_to_metal_atoms_Å": ["OCH₃: O97–Mg70 2.07, O97–Mg74 2.23"], "rise_from_its_starting_place_Å": 0.3, "bader_charges_e": {"Mg74": 1.76, "O97": -1.36, "sum over the ligands": -0.91}, "gap_eV": {"r²SCAN+rVV10": 2.95, "HSE06-D3(BJ)": 3.86}, "dipole_e_Å": -0.28}, {"state": "the surface with 2 OCH₃ on its Mg atom and 2 H on its O atoms", "formula": "Mg₄₈C₂H₈O₅₀", "other_starts_relaxed_by_dft_lie_higher_by_eV": [0.26], "bonded_neighbours_Å": {"Mg74": "O102 1.94, O97 1.95, O86 1.98, O85 1.99", "H107": "O89 1.00", "H108": "O90 1.00"}, "bonds_that_tie_it_to_the_surface_Å": {"Mg74": [1.98, 1.99]}, "ligands'_bonds_to_metal_atoms_Å": ["OCH₃: O97–Mg70 2.04, O97–Mg74 1.95", "OCH₃: O102–Mg74 1.94"], "rise_from_its_starting_place_Å": 1.12, "bader_charges_e": {"Mg74": 1.74, "O97": -1.39, "O102": -1.34, "sum over the ligands": -1.71}, "gap_eV": {"r²SCAN+rVV10": 3.75, "HSE06-D3(BJ)": 4.66}, "band_edges_from_the_vacuum_eV": {"r²SCAN+rVV10": {"highest_filled": -5.27, "lowest_empty": -1.52}, "HSE06-D3(BJ)": {"highest_filled": -6.05, "lowest_empty": -1.38}}, "dipole_e_Å": -0.13, "positions_Å": "Mg70 2.74 2.98 10.34; Mg74 5.03 2.96 11.32; O85 4.44 1.37 10.28; O86 4.42 4.53 10.28; O89 7.53 1.36 10.33; O90 7.52 4.56 10.34; O97 3.33 2.98 12.29; C98 2.87 2.00 13.16; H99 1.77 1.99 13.22; H100 3.17 0.98 12.86; H101 3.24 2.16 14.18; O102 6.75 2.95 12.22; C103 6.99 2.93 13.60; H104 6.59 2.02 14.07; H105 8.07 2.95 13.81; H106 6.54 3.79 14.11; H107 7.23 1.82 11.15; H108 7.23 4.09 11.16"}, {"state": "CH₃OH", "formula": "CH₄O", "bonded_neighbours_Å": {"H1": "O2 0.96"}, "bader_charges_e": {"H1": 0.56, "O2": -1.11}}, {"state": "the surface without its Mg atom and with 2 H in its place", "formula": "Mg₄₇H₂O₄₈", "other_starts_relaxed_by_dft_lie_higher_by_eV": [0.28], "bonded_neighbours_Å": {"H96": "O84 0.97", "H97": "O89 0.97", "O89": "H97 0.97, Mg78 2.12, Mg42 2.19, Mg74 2.20, Mg77 2.20", "O84": "H96 0.97, Mg69 2.12, Mg37 2.19, Mg70 2.20, Mg73 2.20", "O58": "Mg10 2.01, Mg42 2.04, Mg37 2.04, Mg38 2.06, Mg41 2.06", "O88": "Mg76 2.01, Mg73 2.05, Mg77 2.05, Mg41 2.10", "O85": "Mg71 2.01, Mg70 2.05, Mg74 2.05, Mg38 2.10"}, "gap_eV": {"r²SCAN+rVV10": 3.96, "HSE06-D3(BJ)": 4.78}, "dipole_e_Å": 0.04, "positions_Å": "O58 5.91 2.96 8.05; O84 4.41 1.46 10.28; O85 4.33 4.55 10.27; O88 7.50 1.37 10.27; O89 7.42 4.46 10.28; H96 5.07 2.12 10.54; H97 6.75 3.80 10.54"}, {"state": "Mg(OCH₃)₂", "formula": "MgC₂H₆O₂", "bonded_neighbours_Å": {"Mg1": "O2 1.76, O7 1.76"}, "bader_charges_e": {"Mg1": 1.77, "O2": -1.46, "O7": -1.46}, "homo_lumo_gap_eV": {"r²SCAN+rVV10": 4.56, "HSE06-D3(BJ)": 5.26}, "positions_Å": "Mg1 9.48 8.99 8.02; O2 10.92 8.04 7.71; C3 12.06 7.29 7.46; H4 12.92 7.66 8.04; H5 12.35 7.33 6.40; H6 11.92 6.24 7.73; O7 8.03 9.94 8.32; C8 6.90 10.68 8.57; H9 6.09 10.43 7.87; H10 6.52 10.52 9.59; H11 7.09 11.76 8.47"}, {"state": "H₂O", "formula": "H₂O", "bonded_neighbours_Å": {"H1": "O2 0.96"}, "bader_charges_e": {"H1": 0.57, "O2": -1.14}}]}, "run_times": ["r²SCAN+rVV10 relaxation in our DFT code, with the learned potential PET-MAD choosing the steps, 11 runs (96 to 108 atoms): 30 to 149 s each on 16 vCPUs (AMD EPYC, Intel Xeon).", "r²SCAN+rVV10 single point in our DFT code, with a search for lower electronic states, 11 runs (96 to 108 atoms): 42 to 240 s each on 16 vCPUs (AMD EPYC, Intel Xeon).", "search for low forms with the learned potential PET-MAD and D3(BJ), 8 runs (97 to 108 atoms): 1,243 to 2,976 s each on 16 vCPUs (AMD EPYC, Intel Xeon).", "search for low forms with the learned potential PET-MAD and D3(BJ) (96 atoms): 1,757 s on 32 vCPUs (AMD EPYC).", "rev-vdW-DF2 single point in our DFT code, with a search for lower electronic states, 5 runs (96 to 108 atoms): 24 to 50 s each on 16 vCPUs (AMD EPYC).", "RPBE single point in our DFT code, with a search for lower electronic states, 5 runs (96 to 108 atoms): 19 to 87 s each on 16 vCPUs (AMD EPYC, Intel Xeon).", "HSE06-D3(BJ) single point in our DFT code, with a search for lower electronic states (96 atoms): 13 s on one H100.", "ωB97M-V single point in our DFT code, with a search for lower electronic states, 3 runs (96 to 97 atoms): 21 to 29 s each on one H200.", "HSE06-D3(BJ) single point in our DFT code, with a search for lower electronic states, 2 runs (102 to 108 atoms): 259 to 355 s each on 16 vCPUs (AMD EPYC).", "ωB97M-V single point in our DFT code, with a search for lower electronic states, 2 runs (102 to 108 atoms): 662 to 709 s each on 16 vCPUs (AMD EPYC, Intel Xeon).", "search for a molecule's low forms with the learned potential OrbMol-v2, 3 runs (3 to 11 atoms): 8 to 18 s each on 8 vCPUs (AMD EPYC, Intel Xeon).", "r²SCAN+rVV10 relaxation of a molecule in our DFT code, with the learned potential OrbMol-v2 choosing the steps, 3 runs (3 to 11 atoms): 14 to 74 s each on 16 vCPUs (AMD EPYC, Intel Xeon).", "r²SCAN+rVV10 single point of a molecule in our DFT code, with a search for lower electronic states, 3 runs (3 to 11 atoms): 32 to 72 s each on 8 vCPUs (AMD EPYC, Intel Xeon).", "rev-vdW-DF2 single point of a molecule in our DFT code, with a search for lower electronic states, 3 runs (3 to 11 atoms): 18 to 96 s each on 8 vCPUs (AMD EPYC, Intel Xeon).", "RPBE single point of a molecule in our DFT code, with a search for lower electronic states, 3 runs (3 to 11 atoms): 11 to 58 s each on 8 vCPUs (AMD EPYC, Intel Xeon).", "HSE06-D3(BJ) single point of a molecule in our DFT code, with a search for lower electronic states, 2 runs (3 to 6 atoms): 20 to 24 s each on 8 vCPUs (AMD EPYC).", "ωB97M-V single point of a molecule in our DFT code, with a search for lower electronic states, 2 runs (3 to 6 atoms): 66 to 80 s each on 8 vCPUs (AMD EPYC).", "HSE06-D3(BJ) single point in our DFT code, with a search for lower electronic states, 2 runs (97 atoms): 15 to 19 s each on one H200.", "HSE06-D3(BJ) single point of a molecule in our DFT code, with a search for lower electronic states (11 atoms): 80 s on 16 vCPUs (Intel Xeon).", "ωB97M-V single point of a molecule in our DFT code, with a search for lower electronic states (11 atoms): 69 s on 16 vCPUs (AMD EPYC).", "r²SCAN+rVV10 single point of the bulk crystal in our DFT code, with a search for lower electronic states (2 atoms): 5 s on 16 vCPUs (AMD EPYC).", "rev-vdW-DF2 single point of the bulk crystal in our DFT code, with a search for lower electronic states (2 atoms): 4 s on 16 vCPUs (AMD EPYC).", "RPBE single point of the bulk crystal in our DFT code, with a search for lower electronic states (2 atoms): 4 s on 16 vCPUs (AMD EPYC).", "HSE06-D3(BJ) single point of the bulk crystal in our DFT code, with a search for lower electronic states (2 atoms): 14 s on one H200.", "ωB97M-V single point of the bulk crystal in our DFT code, with a search for lower electronic states (2 atoms): 16 s on one H100."]}